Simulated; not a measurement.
{"fragment": "N2H4", "formula": "H4N2", "covered_by": "F*, 8 in the cell, or 7.1 a nm²", "face": "Mo(110)", "about": "Part of a network of reactions for the thermal atomic layer deposition of Mo on itself. The slab was cut from the crystal at rev-vdW-DF2's lattice (a = 3.149 Å), and is 6.7 Å thick, with its lowest 50% of atoms held. In rev-vdW-DF2's tests of this slab with Cl, CO and an adatom, a finer k-mesh than the energies' moved an energy of adsorption by up to 0.03 eV (1.5%), a wider cell (where the site was the same) by 0.02 eV (0.8%), and more held layers by 0.02 eV (0.9%), where the percentages are of those energies' mean size. ", "method": "Plane-wave PAW DFT in our DFT code. rev-vdW-DF2 made the structures and vibrations, from starts that learned potentials proposed, and r²SCAN+rVV10, optB88-vdW and RPBE are single points on those structures. optB88-vdW is close kin to rev-vdW-DF2, so their agreement shows little. RPBE has no dispersion, so it binds large fragments too weakly, to the slab and to each other. A star marks what is adsorbed. Energies are electronic, with no zero-point energy unless they say so. PET-MAD ran with D3 dispersion. The slab is Mo64, with its lowest 32 atoms held, in a cell of 1.12 nm² by 22.5 Å, with a dipole correction. Its k-mesh is 2×2 shifted for structures and 3×3 for energies, which are extrapolated from a Gaussian smearing of 0.2 eV. Each energy had a search for lower electronic states. rev-vdW-DF2's also tested for a magnet, and the other methods have spin only where it found one. In a bond or a structure the slab's atoms are marked (s) and the layer's (l), and z is from the slab's highest atom under the layer alone. Atoms count as bonded within 1.22 times the sum of their covalent radii plus 0.1 Å, and hollows of different stacking aren't told apart. Wavenumbers are with the slab held still, so by the reduced mass the stretch of a bond to one of its atoms is too low, by up to about half where that atom is much the lighter. The layer is held still too, so the stretch of a heavy atom's bond to one of its light atoms can be several times too low. The layer's copies are spectators, and whatever the equation names is added to them. Every structure has that same count, which stay whole on the slab but are arranged anew, and its energy is taken against the layer alone, as its own search arranged it, which needn't be the lowest way. What is added can squeeze the spectators into the rest of a small cell, which can cost more than on a wide face at this coverage. Only a metal atom that is added, bare or in a complex, may bond to spectators, and not if one of its ligands is their like. Any other bond to one counts as another species, and so as another step. Whether such a layer would form, or last at a process's temperature, isn't tested here.", "the_layer_alone_in_rev-vdW-DF2": {"copies_by_their_bonds": {"F to 2 Mo": 8}}, "known_errors": ["Against 9 binding energies of H, O and small molecules on Ru, Rh and Ir, derived from measurements, the mean absolute error was 0.33 eV (29% of the mean size) in rev-vdW-DF2, 0.49 (43%) in r²SCAN+rVV10, 0.33 (29%) in optB88-vdW and 0.29 (25%) in RPBE. In rev-vdW-DF2, all of them were too strong. RPBE's error is mostly that of NH₃ and two alkanes, which it binds too weakly or not at all. In rev-vdW-DF2, 7 differences between them of over 0.2 eV (0.61 on average) were 25% off, and 100% had the right sign. So rev-vdW-DF2 missed our pass mark (0.2 eV and 25%, with differences under 50% off and 85% right in sign). Trends between faces are barely tested. No measured case had a halogen, a precursor or a large ligand, or was on Mo or a compound.", "That check is of clean faces. Among spectators only two values were checked, water's binding among O on Ru and CO's barrier to burning among O on Rh (with 0.44 of a layer, against the measured 0.5), and the mean absolute error was 0.18 eV (20% of the mean size) in rev-vdW-DF2, 0.33 (37%) in r²SCAN+rVV10, 0.18 (21%) in optB88-vdW and 0.27 (30%) in RPBE. These are too few for a pass.", "A lower arrangement may exist. A fragment that is no step's reactant has seldom had such a start.", "Of 161 random states and tops on covered faces, a search twice as long from another seed found one lower by over 0.1 eV for 29 (18%), by 1.12 eV at most, and only a higher one for 25. It found one for 1 of the 2 that had none.", "In 14 random cases with no spin in the narrower cells, VASP's r²SCAN+rVV10 gave the saddles' heights over their two ends within 0.008 eV of this program's on average (1.0% of their mean size), and 0.04 eV at worst."], "search": "The learned potential PET-MAD relaxed 56 starts, and then 32 changes to the lowest. Another learned potential relaxed the lowest again. DFT relaxed 5 of the proposed structures.", "reaction": "N2H4(g) → N2H4*", "its_energy_eV": {"covered": {"rev-vdW-DF2": -1.83, "r²SCAN+rVV10": -2.07, "optB88-vdW": -1.82, "RPBE": -0.81, "range": "1.26 eV, 77% of their mean size (0.25 eV without RPBE)", "signs": "agree"}, "clean": {"rev-vdW-DF2": -1.73, "r²SCAN+rVV10": -1.88, "optB88-vdW": -1.71, "RPBE": -0.91}}, "rise_from_the_clean_face_eV": {"rev-vdW-DF2": -0.1, "r²SCAN+rVV10": -0.19, "optB88-vdW": -0.11, "RPBE": 0.1, "range": "0.29 eV, 232% of their mean size (0.09 eV without RPBE)", "signs": "differ, but only by RPBE's"}, "in_rev-vdW-DF2": {"bonded": "N to 1 Mo (×2)", "bonded_on_the_clean_face": "N to 1 Mo (×2)", "bonds_to_the_slab_Å": {"N1–Mo(s)": [2.27], "N4–Mo(s)": [2.28]}, "own_bonds_Å": {"N1–H2": 1.03, "N1–H3": 1.03, "N1–N4": 1.47, "N4–H5": 1.03, "N4–H6": 1.03}, "bader_charge_e": 0.19, "bader_charges_e": {"N1": -0.74, "H2": 0.39, "H3": 0.44, "N4": -0.74, "H5": 0.43, "H6": 0.41}, "work_function_eV": {"the_layer_alone": 5.54, "with_it": 4.4}, "wavenumbers_cm-1": "165 196 240 325 395 548 579 896 1081 1124 1157 1338 1542 1563 3273 3281 3366 3375", "to_the_nearest_spectators_Å": ["H5–F(l) 1.97", "H3–F(l) 2.12", "N4–F(l) 2.60"], "structure_Å": "N1 0.00 0.00 2.16; H2 0.43 -0.64 2.84; H3 0.16 0.97 2.48; N4 -1.45 -0.23 2.10; H5 -1.67 -1.17 2.44; H6 -1.92 0.48 2.68; Mo(s) 0.72 -0.23 0.02; Mo(s) -1.99 -0.09 -0.11; F(l) -2.51 -2.76 1.64; F(l) 1.26 2.57 1.64; F(l) -1.43 2.36 1.81"}, "run_times": ["a search for a fragment's layers with the learned potential PET-MAD (90 atoms): 5,253 s on 16 vCPUs (AMD EPYC).", "anneals by molecular dynamics, and relaxations with a learned potential, and not DFT (72 atoms): 98 s on one shared H100.", "relaxations with a learned potential, and not DFT, 2 runs (72 to 78 atoms): 1 to 2 s each on one shared H100.", "rev-vdW-DF2 relaxation of a slab in our DFT code, 10 runs (72 to 78 atoms): 40 to 390 s each on 16 vCPUs (AMD EPYC, Intel Xeon).", "rev-vdW-DF2 single point on a slab in our DFT code, with a search for lower electronic states, 3 runs (72 to 78 atoms): 21 to 308 s each on 16 vCPUs (AMD EPYC).", "a search for a fragment's poses with the learned potential PET-MAD (70 atoms): 176 s on 16 vCPUs (AMD EPYC).", "a search for a fragment's poses among spectators with the learned potential PET-MAD (78 atoms): 225 s on 16 vCPUs (AMD EPYC).", "r²SCAN+rVV10 single point on a slab in our DFT code, with a search for lower electronic states, 2 runs (72 to 78 atoms): 111 to 149 s each on 16 vCPUs (AMD EPYC).", "optB88-vdW single point on a slab in our DFT code, with a search for lower electronic states, 2 runs (72 to 78 atoms): 48 to 172 s each on 16 vCPUs (AMD EPYC, Intel Xeon).", "RPBE single point on a slab in our DFT code, with a search for lower electronic states, 2 runs (72 to 78 atoms): 32 to 139 s each on 16 vCPUs (AMD EPYC, Intel Xeon).", "rev-vdW-DF2 force constants of an adsorbate by finite differences in our DFT code (78 atoms): 1,474 s on 16 vCPUs (Intel Xeon)."]}